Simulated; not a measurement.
{"material": "amorphous SiO₂/largely crystalline HfO₂ with an oxide layer of 75% Nb and 25% Li", "family": "dipole layers between amorphous silica and largely crystalline hafnia", "design": {"dopant": "Li", "codopant": "Nb", "share": 75}, "added_cations_1e14_per_cm2": {"Li": 1.81, "Nb": 5.44}, "method": "Learned potentials made this structure. NEP89 quenched the two films, and PET-MAD relaxed them, and then, with every mass set to 25 u, melted the middle of the stack at 5000 K, held it at 3200 K for 4.5 ps, cooled it to 1400 K in 9 ps and then to 100 K, and relaxed it. r²SCAN at 500 eV (PAW, Γ point, dipole correction) then relaxed it for up to 12 steps, towards 0.12 eV/Å. Atoms tagged 0 stayed where the potentials put them, and those tagged 2 moved as one body. The undoped stacks' and crystalline oxides' values were calculated beforehand in the DFT code, with the same PAW files. A threshold shift is the vacuum step of a blank, which is the same stack with a layer of HfO₂, less this stack's.", "check_against_measurements": "This method missed its check: for six elements, differences between mean shifts were 0.32 V off, where 0.25 was allowed and predicting no change gives 0.44. That supports a large change's direction, and not its size. The other quantities are unchecked. No measured shift was compared for Li. No measured shift was compared for Nb.", "limits": "There is no silicon channel, gate metal or fixed charge, and the layer was put at the interface by hand. The potentials have no explicit long-range electrostatics. PET-MAD's energies favour large dipoles more than r²SCAN's do, so it probably exaggerates differences between layers. The slab's free faces can set its gap. The melt's height is fixed by an assumed volume for each oxide, which the added thickness mostly repeats.", "note": "This is one small glass. Its step scatters from glass to glass by 0.6 to 1.2 V, depending on the layer, so only the mean of many is a prediction. A state's shares are as the DFT code divides it among the atoms, and another division would give other shares.", "zero_of_the_shifts": "The blank only adds HfO₂ to HfO₂, which should shift nothing, yet its vacuum step lies 0.26 ± 0.05 V from that of the stack with no layer, for an unknown cause. So the zero of these shifts is unsure by about that much, and those from the blank were mostly more negative than the measured ones.", "threshold_shift_of_all_cells_V": {"mean": -0.38, "standard_error": 0.066, "cells": 128, "mean_from_the_stack_with_no_layer": -0.116}, "r2SCAN": {"vacuum_step_hafnia_less_silica_eV": -2.787, "slab_gap_eV": 1.642, "highest_filled_state_shares": {"O": 0.93, "Si": 0.04, "Hf": 0.0, "Nb": 0.0, "Li": 0.03}, "lowest_empty_state_shares": {"O": 0.31, "Si": 0.0, "Hf": 0.03, "Nb": 0.66, "Li": 0.0}, "threshold_shift_V": 1.492, "largest_force_left_eV_per_angstrom": 0.073, "dopants": {"Li": {"effective_coordination_number": 2.31, "oxygen_bond_angstrom": 1.894, "share_of_its_oxygens_on_Si": 0.4, "share_of_its_oxygens_on_Hf": 0.8}, "Nb": {"effective_coordination_number": 4.78, "oxygen_bond_angstrom": 1.926, "share_of_its_oxygens_on_Si": 0.27, "share_of_its_oxygens_on_Hf": 0.65}}, "Si_O_Si_bridges": 43, "oxygens_on_one_Si": 10, "O_O_bonds": 0}, "structure_from_the_learned_potentials": {"cell_angstrom": [10.5, 10.5, 29.0], "elements": "O O Si O O O O Si O O O Si O O O Si O Si Si O O O O O O O Si O Si Si O O O Si O O Si O Si O Si O O O O Si O O Si O Si O O O O Si O O Si O O Si Si O O Si Si O Si Si O O O O Hf O O O O O O O O O Hf Hf O Hf Hf O O Hf O Hf O O O Hf O Hf Hf O O O O O O Hf Hf O O O Hf Hf O O Hf O Hf O O Hf O O O Hf O O O O Hf Hf O Hf O O O Hf O O O O Hf Hf O O O Nb O O O O Nb O Nb Nb O Li O O Nb O O Nb O O Li O", "tags": "100010011000011001001011001001101010111110011001111100111000010011110011221211122212221211122112112121212221221112121211222212211112221121112121111111111111111111111111", "positions_angstrom": [[6.239, 8.615, 9.789], [10.329, 9.98, 5.351], [3.38, 1.358, 6.054], [6.757, 5.049, 8.248], [0.934, 9.351, 9.667], [6.169, 8.656, 5.55], [4.841, 9.188, 7.733], [3.286, 1.009, 11.711], [5.759, 6.743, 12.578], [3.032, 5.545, 5.125], [8.821, 7.913, 5.426], [7.364, 7.682, 6.094], [7.902, 3.769, 6.279], [8.395, 7.17, 10.2], [2.305, 2.121, 12.386], [0.332, 0.782, 6.169], [10.494, 8.426, 7.459], [3.406, 2.474, 9.006], [10.331, 9.633, 8.548], [9.469, 2.91, 8.275], [9.93, 3.375, 10.803], [4.723, 3.605, 8.875], [4.746, 6.541, 8.826], [3.85, 1.619, 10.321], [10.488, 4.592, 6.57], [1.016, 7.548, 5.16], [0.194, 3.314, 9.372], [3.54, 8.05, 5.788], [9.413, 3.357, 6.714], [5.999, 7.608, 13.932], [10.488, 3.043, 13.312], [0.295, 0.471, 7.772], [1.721, 2.607, 9.3], [10.304, 8.426, 5.829], [9.808, 7.36, 15.196], [1.853, 0.997, 5.733], [2.125, 8.921, 10.629], [7.79, 1.775, 17.73], [3.879, 3.611, 14.4], [8.889, 5.044, 12.887], [1.437, 2.456, 13.715], [9.912, 2.078, 5.847], [6.963, 6.157, 5.79], [5.696, 5.021, 10.785], [0.72, 4.824, 9.016], [3.625, 4.202, 5.892], [1.872, 6.428, 7.291], [2.381, 10.191, 11.571], [7.792, 8.258, 9.256], [3.513, 8.532, 9.901], [5.419, 5.071, 9.168], [1.253, 1.178, 14.681], [3.558, 1.579, 7.661], [3.666, 2.724, 5.202], [4.748, 4.309, 13.221], [4.856, 8.201, 9.05], [3.462, 10.264, 15.795], [4.324, 0.111, 5.587], [2.386, 6.914, 5.807], [5.187, 4.408, 6.259], [7.48, 7.823, 7.693], [1.886, 6.346, 12.293], [4.714, 9.126, 6.131], [2.556, 3.998, 7.115], [3.35, 5.898, 11.761], [10.119, 4.179, 12.212], [4.856, 5.472, 12.091], [2.259, 3.751, 14.355], [6.7, 4.818, 6.636], [1.29, 4.928, 7.527], [1.562, 7.73, 11.57], [8.806, 9.592, 9.11], [6.53, 5.796, 23.81], [1.279, 8.55, 22.05], [1.384, 10.498, 16.247], [1.271, 5.823, 21.858], [0.836, 6.926, 17.857], [4.501, 0.56, 12.678], [10.456, 5.091, 15.7], [4.783, 8.552, 22.038], [4.782, 0.577, 21.853], [6.53, 0.546, 23.806], [6.2, 1.793, 19.779], [3.027, 5.798, 23.804], [10.032, 9.67, 22.347], [8.278, 1.833, 23.443], [2.948, 9.996, 20.298], [8.278, 7.082, 23.44], [1.296, 0.515, 19.622], [4.08, 2.055, 14.586], [1.45, 1.34, 17.75], [4.779, 1.835, 23.436], [4.778, 3.301, 22.047], [4.691, 0.263, 19.713], [10.032, 4.578, 20.236], [10.029, 8.235, 23.875], [1.171, 4.156, 18.283], [8.07, 0.884, 19.62], [6.527, 8.238, 23.862], [4.756, 6.187, 19.757], [4.779, 7.087, 23.431], [6.54, 7.117, 19.93], [6.527, 2.988, 23.871], [8.317, 9.767, 18.554], [1.275, 3.298, 22.047], [10.026, 5.793, 23.81], [8.285, 8.547, 22.05], [10.024, 8.479, 18.569], [10.024, 4.417, 22.34], [10.026, 2.986, 23.868], [6.456, 4.582, 20.27], [10.074, 7.05, 20.031], [8.342, 5.844, 19.694], [3.026, 4.418, 22.34], [10.228, 9.842, 20.158], [3.033, 8.237, 23.861], [3.01, 8.071, 17.66], [10.033, 0.545, 23.819], [8.656, 5.478, 14.882], [3.256, 4.575, 20.256], [3.027, 2.987, 23.867], [3.032, 9.67, 22.336], [8.285, 0.572, 21.862], [4.78, 5.822, 21.854], [7.136, 8.876, 16.425], [1.278, 1.834, 23.439], [3.034, 0.546, 23.804], [6.28, 1.039, 15.496], [3.573, 1.892, 19.204], [8.352, 7.264, 18.19], [4.892, 3.309, 19.718], [6.529, 4.419, 22.341], [8.276, 3.294, 22.047], [1.276, 7.084, 23.439], [6.498, 9.824, 20.177], [9.928, 1.851, 19.496], [8.277, 5.822, 21.858], [1.174, 5.771, 19.618], [1.506, 9.418, 18.299], [2.946, 7.076, 19.468], [1.275, 0.575, 21.858], [9.903, 2.359, 16.485], [6.536, 9.67, 22.336], [6.676, 8.534, 18.452], [7.937, 3.444, 15.085], [4.982, 6.922, 15.001], [4.413, 4.15, 15.819], [1.211, 6.549, 15.694], [2.929, 6.268, 16.592], [5.049, 7.156, 17.827], [1.842, 6.529, 13.92], [8.644, 0.211, 14.725], [8.599, 8.942, 15.374], [4.691, 9.47, 18.221], [4.788, 0.304, 14.581], [5.194, 5.726, 16.457], [6.976, 5.6, 16.146], [7.814, 6.275, 11.58], [4.892, 4.695, 18.279], [1.774, 8.439, 15.951], [10.016, 3.244, 18.111], [0.835, 5.198, 11.935], [9.994, 9.517, 16.602], [8.035, 1.801, 15.856], [7.606, 7.388, 14.212], [5.7, 9.17, 13.968], [2.535, 2.889, 17.737], [8.64, 4.473, 18.157]]}, "structure_after_r2SCAN": {"cell_angstrom": [10.5, 10.5, 29.0], "elements": "O O Si O O O O Si O O O Si O O O Si O Si Si O O O O O O O Si O Si Si O O O Si O O Si O Si O Si O O O O Si O O Si O Si O O O O Si O O Si O O Si Si O O Si Si O Si Si O O O O Hf O O O O O O O O O Hf Hf O Hf Hf O O Hf O Hf O O O Hf O Hf Hf O O O O O O Hf Hf O O O Hf Hf O O Hf O Hf O O Hf O O O Hf O O O O Hf Hf O Hf O O O Hf O O O O Hf Hf O O O Nb O O O O Nb O Nb Nb O Li O O Nb O O Nb O O Li O", "tags": "100010011000011001001011001001101010111110011001111100111000010011110011221211122212221211122112112121212221221112121211222212211112221121112121111111111111111111111111", "positions_angstrom": [[6.268, 8.572, 9.796], [10.329, 9.98, 5.351], [3.38, 1.358, 6.054], [6.757, 5.049, 8.248], [0.914, 9.338, 9.704], [6.169, 8.656, 5.55], [4.841, 9.188, 7.733], [3.525, 0.956, 11.652], [6.422, 6.791, 12.496], [3.032, 5.545, 5.125], [8.821, 7.913, 5.426], [7.364, 7.682, 6.094], [7.902, 3.769, 6.279], [8.532, 7.209, 10.137], [2.826, 2.247, 12.347], [0.332, 0.782, 6.169], [10.494, 8.426, 7.459], [3.467, 2.445, 9.008], [10.331, 9.633, 8.548], [9.469, 2.91, 8.275], [10.177, 3.387, 10.871], [4.723, 3.605, 8.875], [4.731, 6.54, 8.852], [4.024, 1.507, 10.225], [10.488, 4.592, 6.57], [1.016, 7.548, 5.16], [0.262, 3.281, 9.351], [3.54, 8.05, 5.788], [9.413, 3.357, 6.714], [6.714, 7.715, 13.811], [11.047, 3.13, 13.331], [0.295, 0.471, 7.772], [1.796, 2.585, 9.334], [10.304, 8.426, 5.829], [10.519, 7.417, 15.166], [1.853, 0.997, 5.733], [2.161, 8.987, 10.632], [8.444, 1.757, 17.54], [4.473, 3.685, 14.394], [9.536, 5.191, 12.884], [1.996, 2.529, 13.697], [9.912, 2.078, 5.847], [6.963, 6.157, 5.79], [5.87, 5.028, 10.733], [0.741, 4.803, 9.015], [3.625, 4.202, 5.892], [1.872, 6.428, 7.291], [2.413, 10.297, 11.545], [7.825, 8.265, 9.236], [3.542, 8.608, 9.892], [5.433, 5.072, 9.159], [1.886, 1.174, 14.553], [3.558, 1.579, 7.661], [3.666, 2.724, 5.202], [5.171, 4.571, 13.251], [4.875, 8.206, 9.049], [4.227, 10.298, 15.736], [4.324, 0.111, 5.587], [2.386, 6.914, 5.807], [5.187, 4.408, 6.259], [7.48, 7.823, 7.693], [2.31, 6.431, 12.269], [4.714, 9.126, 6.131], [2.556, 3.998, 7.115], [3.851, 6.303, 11.816], [10.656, 4.219, 12.185], [5.299, 5.676, 12.076], [2.846, 3.715, 14.471], [6.7, 4.818, 6.636], [1.29, 4.928, 7.527], [1.72, 7.772, 11.631], [8.797, 9.629, 9.084], [7.39, 6.067, 23.686], [2.14, 8.821, 21.925], [2.09, 10.588, 16.145], [2.132, 6.094, 21.734], [1.55, 7.035, 17.757], [4.697, 0.335, 12.602], [11.091, 5.157, 15.848], [5.644, 8.823, 21.913], [5.642, 0.848, 21.728], [7.39, 0.817, 23.681], [7.068, 2.042, 19.704], [3.888, 6.069, 23.68], [10.893, 9.941, 22.223], [9.138, 2.104, 23.318], [3.81, 10.257, 20.168], [9.139, 7.353, 23.315], [2.149, 0.73, 19.459], [4.853, 2.156, 14.314], [2.302, 1.508, 17.582], [5.64, 2.106, 23.312], [5.639, 3.572, 21.923], [5.552, 0.502, 19.571], [10.895, 4.812, 20.112], [10.89, 8.506, 23.75], [2.052, 4.335, 18.154], [8.915, 1.098, 19.458], [7.388, 8.508, 23.737], [5.563, 6.434, 19.614], [5.64, 7.358, 23.307], [7.349, 7.345, 19.817], [7.388, 3.258, 23.747], [9.17, 9.907, 18.496], [2.136, 3.569, 21.922], [10.887, 6.064, 23.686], [9.146, 8.818, 21.925], [10.844, 8.66, 18.488], [10.885, 4.688, 22.215], [10.886, 3.256, 23.743], [7.317, 4.824, 20.151], [10.913, 7.276, 19.948], [9.174, 6.03, 19.567], [3.886, 4.689, 22.215], [11.09, 10.097, 20.04], [3.893, 8.508, 23.736], [3.902, 8.325, 17.438], [10.893, 0.816, 23.694], [9.343, 5.573, 14.875], [4.093, 4.838, 20.144], [3.887, 3.257, 23.742], [3.893, 9.941, 22.212], [9.145, 0.842, 21.737], [5.641, 6.093, 21.73], [7.944, 9.064, 16.32], [2.138, 2.105, 23.314], [3.894, 0.817, 23.679], [6.986, 1.129, 15.215], [4.452, 2.136, 19.051], [9.173, 7.419, 18.072], [5.752, 3.537, 19.627], [7.39, 4.69, 22.217], [9.136, 3.565, 21.923], [2.137, 7.355, 23.314], [7.337, 10.063, 20.052], [10.736, 2.083, 19.26], [9.137, 6.092, 21.734], [2.029, 5.966, 19.489], [2.336, 9.577, 18.173], [3.772, 7.329, 19.27], [2.135, 0.846, 21.734], [10.614, 2.431, 16.38], [7.396, 9.941, 22.212], [7.513, 8.725, 18.336], [8.653, 3.543, 14.996], [5.69, 7.09, 14.913], [5.018, 4.179, 15.837], [1.883, 6.625, 15.734], [3.711, 6.43, 16.521], [5.877, 7.336, 17.67], [2.311, 6.498, 13.904], [9.414, 0.3, 14.581], [9.361, 9.046, 15.221], [5.549, 9.677, 18.1], [5.424, 0.352, 14.387], [5.837, 5.831, 16.344], [7.618, 5.666, 16.015], [8.326, 6.256, 11.548], [5.722, 4.909, 18.184], [2.506, 8.525, 15.844], [10.867, 3.479, 17.871], [1.462, 5.125, 11.841], [10.749, 9.635, 16.487], [8.706, 1.861, 15.684], [8.311, 7.488, 14.132], [6.463, 9.293, 13.797], [3.432, 3.082, 17.52], [9.407, 4.594, 18.082]]}, "run_times": ["melt and quench of 2 cells with the learned potential PET-MAD, 64 runs (168 atoms): 2,368 to 6,025 s each on 4 vCPUs (AMD EPYC, Intel Xeon).", "r²SCAN relaxation, 128 runs (168 atoms): 86 to 1,017 s each on 16 vCPUs (AMD EPYC, Intel Xeon).", "HSE06 single point, 4 runs (168 atoms): 381 to 480 s each on 16 vCPUs (AMD EPYC)."]}